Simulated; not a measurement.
{"formula": "Ti4RhZn", "space_group": "P4/mmm", "property": "optical response and colour of a metal", "method": {"name": "r²SCAN", "program": "dft", "known_error": "In our tests on 21 metals, its reflectance near 633 nm missed the measured one by 4 percentage points in the median, but by 19 to 28 in copper, TiN and AuAl₂, and in an earlier test by 38 in VN."}, "notes": ["The spectrum is that of independent particles, without local fields or spin–orbit coupling. The free electrons' damping isn't calculated, but taken as 0.1 eV. The transitions between bands are smeared by 0.1 eV, and their lifetimes, which would smooth peaks and dips, are left out.", "A reflectance is a flat surface's at normal incidence, and the colour is that of its mirror reflection in daylight. They and ε are means over polarisations. The film is free-standing and has that mean ε, and the sunlight is AM1.5G. The sphere is far smaller than the wavelength, and a value for a range is a mean over photon energy.", "The lowest plasmon is taken as the first energy at which ε₁ rises through zero with an ε₂ under 2, or under 5 if that zero is sharp. The strongest peak of energy loss can lie far higher. Over 8 eV ε₁ often grazes zero, so the plasmon can be many eV wide, and another zero could have counted. Its energy hasn't been tested against measurement."], "values": {"unscreened_plasma_energy_of_free_electrons_eV": 3.64, "least_unscreened_plasma_energy_over_polarisations_eV": 2.27, "polarisation_of_plasmon_and_onset": "across c", "lowest_plasmon_eV": 15.12, "interband_onset_eV": null, "reflectance_percent": {"450 nm": 52, "550 nm": 60, "633 nm": 62, "650 nm": 61}, "permittivity_at_633_nm": {"ε1": -0.45, "ε2": 32}, "interband_ε2": {"0.5 eV": 39, "0.75 eV": 45, "1 eV": 35, "1.25 eV": 32, "1.5 eV": 28, "2 eV": 31, "3 eV": 13, "5 eV": 8.3}, "plasmonic_quality_−ε1/ε2_at_633_nm": 0.01, "colour_CIELAB": {"L*": 82, "a*": -2, "b*": 7, "C*": 8}, "sunlight_absorbed_by_an_opaque_piece_percent": 42, "daylight_through_a_10_nm_film_percent": 17, "width_of_hyperbolic_range_eV": 0.0, "absorption_of_a_small_sphere_in_water_um2_per_um3": {"400 to 700 nm": 14, "700 to 1350 nm": 4.0}, "mean_interband_ε2_from_800_to_2500_nm": 36}, "structure": {"cell": {"a": 3.05, "c": 10.096}, "sites": [["Ti", "2g", 0, 0, 0.3324], ["Ti", "2h", 0.5, 0.5, 0.1572], ["Rh", "1a", 0, 0, 0], ["Zn", "1d", 0.5, 0.5, 0.5]], "relaxed_in": "r²SCAN", "starting_structure": "a calculated one from the Open Quantum Materials Database"}, "ground_state": {"method": "r²SCAN", "program": "dft", "energy_above_hull_meV_per_atom": 0, "magnetic_order": "none"}, "notes_on_the_results": {"notes": ["The free electrons' plasma energy is 3.64 eV (4.2 across c and 2.3 along c). The plasmon is given for light polarised across c, where the crystal conducts best. That polarisation's ε₁ first rises through zero at 0.61 eV, but with an ε₂ of 47 that is too damped to count as a plasmon. The lowest zero that is sharp, or has little loss, is the plasmon at 15.12 eV.", "Up to 8 eV, the mean ε₂ of the transitions between bands has local peaks of 45 at 0.7 eV, 34 at 1.8 eV and 19 at 3.9 eV. For light polarised across c, the ε₂ of the transitions between bands is already over 1 at 0.3 eV, the lowest energy that is looked at, so no onset is given. A clear window, in which it stays under 1 just above the plasmon, is looked for only where the plasmon lies under 5 eV.", "At 633 nm, by axis, ε is 2.5 + 34i across c and −6.3 + 29i along c. Depending on the polarisation, it reflects 61% across c and 63% along c, a contrast of 3 points by the unrounded values.", "Between 0.5 and 5 eV, a small sphere of it in water absorbs with its most prominent peak at 2.96 eV, where its cross-section for each volume is 23 μm² per μm³ and ε is −0.22 + 13i for the polarisation that absorbs most. By 5 eV that cross-section has risen further, to 64. The sphere's plasmon needs ε₁ near −3.5 and a small ε₂.", "From 0.3 eV, the lowest energy that is looked at, to 0.60 eV, ε₁ is negative for one polarisation and positive for another, and that is the widest of several such stretches. But to count as hyperbolic it has to be larger in size than ε₂ in both, and no such range is 0.05 eV wide. Within that stretch it comes nearest at 0.48 eV, where ε is −23 + 48i across c and 25 + 54i along c."]}, "run_times": {"this_property": ["r²SCAN single point with independent-particle optics (6 atoms, 588 k-points, 147-point k-mesh for the optics, 94 bands, k·p interpolation between the k-points): 42 s on 4 vCPUs (AMD EPYC)."]}}